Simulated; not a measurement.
{"formula": "Rb3MnH5", "space_group": "I4/mcm", "property": "magnetocrystalline anisotropy and orbital moments", "method": {"name": "r²SCAN with spin–orbit coupling, in the projected form, by second variation", "program": "dft", "known_error": "On insulators with first-row d³ or high-spin d⁵ ions in our tests, it missed the measured anisotropy by up to 0.35 meV per magnetic atom. On eight of those in the DFT code, second variation missed by up to 0.13 meV, which was half of that crystal's measured value, and gave the wrong sign for one with a tiny anisotropy. r²SCAN has no unique form for spins that can tilt. On 60 random magnets with small cells, in the DFT code but with older PAW data and coarser k-meshes, the spin–orbit part in its multicollinear form, which we trust less, differed from the projected form's by a median of 21%, and had the other sign for 6. In the projected form, second variation came within 10% of self-consistent runs for 56 of the 58 of those that had both."}, "notes": ["The anisotropy is for 0 K, and includes the dipolar energy. We haven't tested the orbital moments against measurements.", "The remaining notes are on the crystal's structure and ground state.", "r²SCAN can choose the wrong magnetic order, or give one to a crystal that really has none."], "caution": "Some of these results are doubtful; see the notes after them.", "structure": {"cell": {"a": 7.91, "c": 12.045}, "sites": [["Rb", "4a", 0, 0, 0.25], ["Rb", "8h", 0.1814, 0.6814, 0], ["Mn", "4b", 0, 0.5, 0.25], ["H", "4c", 0, 0, 0], ["H", "16l", 0.125, 0.625, 0.3393]], "relaxed_in": "r²SCAN", "starting_structure": "a calculated one from the Materials Project"}, "values": {"anisotropy_constant_MJ_per_m3": 0.0006, "anisotropy_energy_meV_per_magnetic_atom": 0.0007, "easy_axis": "c", "direction_is_clear_of_the_known_error": false, "orbital_moments_μB": {"spins along c": {"Mn": 0.002}, "spins along a": {"Mn": 0.002}}}, "ground_state": {"method": "r²SCAN", "program": "dft", "energy_above_hull_meV_per_atom": 0, "magnetic_order": "antiferromagnetic"}, "notes_on_the_results": {"notes": ["In the calculated order, spins are opposed in all of the Mn–Mn pairs at 5.59 Å and in all at 6.02 Å. The real crystal's pattern can be another.", "Spin–orbit coupling is added to the collinear state by second variation. In r²SCAN the spin moments within atomic spheres are Mn ±3.43 μB. Without spin–orbit coupling, and on a rough k-mesh, the gap is about 2.8 eV.", "The easy axis comes out as c. Spins at right angles to it, along a, cost 0.0007 meV per magnetic atom more, so K = 0.0006 MJ/m³, to within about 0.0026 from the k-points and their smearing. K is too near its error, so which direction is easier isn't settled.", "In meV per magnetic atom, the energy along a less that along c is made of −0.0066 from spin–orbit coupling in second variation and +0.0073 from the dipolar fields between the atoms (without a sample's shape). Half the change in each element's spin–orbit energy is Rb +0.0024, Mn −0.0089, H +0.0000. That splits what two elements cause together equally between them, and would add up to the first part if second order were exact.", "Orbital moments are means over a site's atoms, projected on orthogonalised (Löwdin) atomic orbitals, in second variation, and positive where parallel to the atom's spin.", "The dipolar part is summed over the spin density of the run without spin–orbit coupling. It leaves out each atom's field on itself, taking an atom to be all the points that lie nearest to it. With touching spheres as the atoms, it would be −0.0032 meV per magnetic atom, in place of +0.0073.", "In its projected form, r²SCAN sees the spin density only along the direction that is being tested, so a tilt of the spins away from that direction has no exchange field.", "The finest k-mesh has 216 points, with a smearing of 0.05 eV. The directions are compared by their free energies at that smearing. The PAW data and the cutoff, of 561 eV, are the defaults of the DFT code.", "The remaining notes are on the crystal's structure and ground state.", "Without a U, the gap in r²SCAN of a compound with moments on an open d shell can be several times too narrow."]}, "run_times": {"this_property": ["r²SCAN single point (18 atoms, 3×3×3 k-mesh, spin-polarised): 13 s on 4 vCPUs (Intel Xeon).", "NumPy and SciPy, dipolar sum over the spin density: 22 s on 4 vCPUs (Intel Xeon).", "r²SCAN single point with force-theorem magnetic anisotropy, continued from the converged state (18 atoms, 3×3×3 k-mesh, 6×6×6 k-mesh for the non-self-consistent bands, spin-polarised): 85 s on 4 vCPUs (Intel Xeon).", "Together these used 8.0 vCPU-minutes."]}}